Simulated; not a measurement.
{"formula": "Hf3Pd", "space_group": "P4/mmm", "property": "optical response and colour of a metal", "method": {"name": "r²SCAN", "program": "dft", "known_error": "In our tests on 21 metals, its reflectance near 633 nm missed the measured one by 4 percentage points in the median, but by 19 to 28 in copper, TiN and AuAl₂, and in an earlier test by 38 in VN."}, "notes": ["The spectrum is that of independent particles, without local fields or spin–orbit coupling. The free electrons' damping isn't calculated, but taken as 0.1 eV. The transitions between bands are smeared by 0.1 eV, and their lifetimes, which would smooth peaks and dips, are left out.", "A reflectance is a flat surface's at normal incidence, and the colour is that of its mirror reflection in daylight. They and ε are means over polarisations. The film is free-standing and has that mean ε, and the sunlight is AM1.5G. The sphere is far smaller than the wavelength, and a value for a range is a mean over photon energy.", "The lowest plasmon is taken as the first energy at which ε₁ rises through zero with an ε₂ under 2, or under 5 if that zero is sharp. The strongest peak of energy loss can lie far higher. Over 8 eV ε₁ often grazes zero, so the plasmon can be many eV wide, and another zero could have counted. Its energy hasn't been tested against measurement."], "structure": {"cell": {"a": 3.232, "c": 7.633}, "sites": [["Hf", "1a", 0, 0, 0], ["Hf", "2h", 0.5, 0.5, 0.2725], ["Pd", "1b", 0, 0, 0.5]], "relaxed_in": "r²SCAN", "starting_structure": "a calculated one from the Alexandria database"}, "values": {"unscreened_plasma_energy_of_free_electrons_eV": 3.96, "least_unscreened_plasma_energy_over_polarisations_eV": 3.8, "polarisation_of_plasmon_and_onset": "none, as they are those of the mean ε", "lowest_plasmon_eV": 15.58, "interband_onset_eV": null, "reflectance_percent": {"450 nm": 54, "550 nm": 61, "633 nm": 65, "650 nm": 65}, "permittivity_at_633_nm": {"ε1": -8.9, "ε2": 28}, "interband_ε2": {"0.5 eV": 78, "0.75 eV": 53, "1 eV": 34, "1.25 eV": 27, "1.5 eV": 32, "2 eV": 26, "3 eV": 11, "5 eV": 11}, "plasmonic_quality_−ε1/ε2_at_633_nm": 0.31, "colour_CIELAB": {"L*": 83, "a*": 0, "b*": 7, "C*": 7}, "sunlight_absorbed_by_an_opaque_piece_percent": 38, "daylight_through_a_10_nm_film_percent": 21, "width_of_hyperbolic_range_eV": 0.0, "absorption_of_a_small_sphere_in_water_um2_per_um3": {"400 to 700 nm": 17, "700 to 1350 nm": 4.4}, "mean_interband_ε2_from_800_to_2500_nm": 41}, "ground_state": {"method": "r²SCAN", "program": "dft", "energy_above_hull_meV_per_atom": 42, "magnetic_order": "none"}, "notes_on_the_results": {"notes": ["The free electrons' plasma energy is 3.96 eV (4.0 across c and 3.8 along c). The mean ε₁ first rises through zero at 1.23 eV, but with an ε₂ of 27 that is too damped to count as a plasmon. The lowest zero that is sharp, or has little loss, is the plasmon at 15.58 eV.", "Up to 8 eV, the mean ε₂ of the transitions between bands has a local peak of 11 at 5.0 eV. It is already over 1 at 0.3 eV, the lowest energy that is looked at, so no onset is given. A clear window, in which it stays under 1 just above the plasmon, is looked for only where the plasmon lies under 5 eV.", "At 633 nm, depending on the polarisation, it reflects 64% across c and 68% along c, a contrast of 3 points by the unrounded values.", "The absorption of a small sphere of it in water has no strong, clear peak between 0.5 and 5 eV, but rises to 46 μm² per μm³ by 5 eV. The sphere's plasmon needs ε₁ near −3.5 and a small ε₂.", "From 3.63 eV to 4.33 eV, ε₁ is negative for one polarisation and positive for another, and that is the widest of several such stretches. But to count as hyperbolic it has to be larger in size than ε₂ in both, and no such range is 0.05 eV wide. Within that stretch it comes nearest at 4.13 eV, where ε is 1.8 + 8.8i across c and −1.6 + 7.3i along c."]}, "run_times": {"this_property": ["r²SCAN single point with independent-particle optics (4 atoms, 726 k-points, 363-point k-mesh for the optics, 93 bands, k·p interpolation between the k-points): 47 s on 4 vCPUs (AMD EPYC)."]}}